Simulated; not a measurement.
{"formula": "SrZn(CN2)2", "space_group": "Cmcm", "property": "band gap under pressure", "method": {"name": "r²SCAN, from cells of slightly less and more volume with the shape and atoms relaxed, at 0 K", "program": "dft", "known_error": "In our tests of r²SCAN on nine mostly stiff crystals without moments, the gap's dE/d ln V was on average 1.0 eV from the measured one and its dE/dP 7 meV per GPa, though a soft crystal's error per GPa can be many times that."}, "notes": ["The remaining notes are on the crystal's structure and ground state.", "The gap in r²SCAN is typically 20 to 30% too narrow, by our tests."], "caution": "Some of these results are doubtful; see the notes after them.", "structure": {"cell": {"a": 3.601, "b": 19.968, "c": 6.367}, "sites": [["Sr", "4c", 0, 0.3783, 0.25], ["Zn", "4c", 0, 0.1199, 0.25], ["C", "4a", 0, 0, 0], ["C", "4c", 0, 0.7289, 0.25], ["N", "4c", 0, 0.6659, 0.25], ["N", "4c", 0, 0.7889, 0.25], ["N", "8f", 0, 0.0613, 0.506]], "relaxed_in": "r²SCAN", "starting_structure": "a calculated one from the Open Quantum Materials Database"}, "values": {"gap_slope_with_pressure_meV_per_GPa": -9.6, "gap_slope_with_log_volume_eV": 0.59, "least_direct_gap_slope_with_log_volume_eV": null, "hydrostatic_bulk_modulus_GPa": 61.8}, "ground_state": {"method": "r²SCAN", "program": "dft", "energy_above_hull_meV_per_atom": 0, "band_gap_eV": 3.45, "magnetic_order": "none"}, "notes_on_the_results": {"notes": ["With 2% less and more volume (steps of 0.02 in ln V), and the shape and atoms relaxed, the pressure changes by +1.29 and −1.18 GPa, which is a bulk modulus of 61.8 GPa. Each 1% of volume changes a by 0.31%, b by 0.01% and c by 0.68%.", "The r²SCAN gap changes by −16 meV when squeezed and by +8 meV when stretched, so dE/d ln V is 0.59 eV and dE/dP is −9.6 meV per GPa. The two sides differ, so that slope is rough.", "The least direct gap changes by −10 meV when squeezed and by −5 meV when stretched. Those make no single slope. The squeezed side alone gives a dE/d ln V of 0.49 eV and the stretched side −0.23, and neither counts as a result.", "A slope of under 1 eV in the volume is within the method's error, so even its sign is unsure."]}, "run_times": {"this_property": ["r²SCAN relaxation in a fixed cell, 6 runs (16 atoms, 200 k-points): from 7 s (1 step) to 18 s (6 steps) on 16 vCPUs (AMD EPYC), summing to 74 s.", "r²SCAN single point with band energies, 3 runs (16 atoms, bands at 65 k-points): from 7 s (40 k-points) to 9 s (60 k-points) on 16 vCPUs (AMD EPYC), summing to 24 s.", "Together these used 26 vCPU-minutes."]}}